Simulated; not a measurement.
{"formula": "BaCuScTe3", "space_group": "Cmcm", "property": "large polarons", "method": {"name": "r²SCAN+rVV10, by Fröhlich's model and Feynman's solution of it, from the band masses, the Born charges and the vibrations at Γ, with the response to a field in r²SCAN", "program": "dft", "known_error": "In our tests on six simple semiconductors and halides, the electrons' coupling lay within 20% of the value that follows from measurements in five (listed by Devreese, arXiv:cond-mat/0004497) and was half of it in CuCl (whose measured phonon we took from memory), and holes, edges of d or f bands and compounds of Pb, Bi or Po weren't tested."}, "notes": ["Spin–orbit coupling is left out. Where an edge is made of the levels of Te, other than s levels, it can change that carrier's mass severalfold, and the other values change with the mass.", "Masses are in electron masses, at the polar phonons' energy from each band edge, and α is the Fröhlich coupling. The model leaves out short-range forces, which can trap a carrier whatever its α.", "Here k is in the reciprocal vectors of the cell that is given.", "The remaining notes are on the crystal's structure and ground state.", "r²SCAN+rVV10 puts Cu's and Ag's filled d levels too high, so such a compound's gap is typically 0.6 to 1.1 eV too narrow, and can close.", "With spin–orbit coupling a gap in r²SCAN+rVV10 is usually too narrow, so it needn't be nearer the real one than the gap without."], "caution": "Some of these results are doubtful; see the notes after them.", "structure": {"cell": {"a": 4.317, "b": 14.662, "c": 10.981}, "sites": [["Ba", "4c", 0, 0.2485, 0.25], ["Cu", "4c", 0, 0.5344, 0.25], ["Sc", "4a", 0, 0, 0], ["Te", "4c", 0, 0.9328, 0.25], ["Te", "8f", 0, 0.3672, 0.5523]], "relaxed_in": "r²SCAN+rVV10", "starting_structure": "a calculated one, made by putting other elements into a structure from the Materials Project or the Crystallography Open Database and relaxing it with the learned potential PET-OMat"}, "values": {"electron_frohlich_coupling": 1.06, "electron_polaron_binding_meV": 23, "electron_polaron_mass_m_e": 0.71, "hole_frohlich_coupling": 0.804, "hole_polaron_binding_meV": 17, "hole_polaron_mass_m_e": 0.37, "mean_longitudinal_polar_phonon_meV": 22}, "ground_state": {"method": "r²SCAN+rVV10", "program": "dft", "energy_above_hull_meV_per_atom": 0, "magnetic_order": "none"}, "notes_on_the_results": {"notes": ["ε∞ is 9.62 and ε₀ is 19.3, and 1/ε∞ − 1/ε₀, as a mean over directions, is 0.0520. The longitudinal polar modes that screen most lie between 12 and 28 meV.", "Electrons, at the zone-boundary point k = (0, 1, 0): the conductivity mass is 0.57, and α uses ⟨√m⟩² = 0.63. Summed over the polar modes, α is 1.06, and with a mean phonon of 21 meV the length √(ħ/2mω) is 16.8 Å. The polaron is bound by 23.0 meV, and its mass is 0.71. With the band's anisotropy, the coupling is taken to add to the polaron's mass as α = 1.17 would in a round band. By direction and band, the masses run from about 0.32 to 0.98 or more, so one mass stands for them only roughly.", "Holes, at Γ: the conductivity mass is 0.31, and α uses ⟨√m⟩² = 0.36. Summed over the polar modes, α is 0.80, and with a mean phonon of 21 meV the length √(ħ/2mω) is 22.2 Å. The polaron is bound by 17.4 meV, and its mass is 0.37. With the band's anisotropy, the coupling is taken to add to the polaron's mass as α = 0.95 would in a round band. By direction and band, the masses run from about 0.15 to 0.73 or more, so one mass stands for them only roughly.", "With so narrow a calculated gap, ε∞ and a light band's mass can be far off, and the polarons' values with them."]}, "run_times": {"this_property": ["r²SCAN+rVV10 finite-difference Γ-point phonons with their ground state (12 atoms, 120 k-points): 1.8 min on 16 vCPUs (Intel Xeon 6975P-C).", "r²SCAN DFPT permittivity and Born charges with their ground state (12 atoms, 120 k-points, 240-point k-mesh for the density and further k-points of its own for the field's response): 18 min on 4 vCPUs (Intel Xeon Platinum 8124M).", "r²SCAN+rVV10 single point with band energies, 2 runs (12 atoms, 80 k-points, bands at 56 k-points): 11 to 12 s each on 16 vCPUs.", "r²SCAN+rVV10 single point with band energies (12 atoms, 80 k-points, bands at 1 k-point): 16 s on 4 vCPUs (AMD EPYC).", "Together these used 1.8 vCPU-hours."]}}